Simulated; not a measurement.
{"formula": "K3AlAs2", "space_group": "P-1", "property": "point defect", "of": {"defect": "Ge on As's site", "site": ["As", "2i", 0.3023, 0.6635, 0.8147]}, "method": {"name": "HSE06 supercell at one k-point, with the atoms held where r²SCAN+rVV10 left them after a search in PBEsol, and corrected for its size", "program": "VASP 6.6.1, with our DFT code for the band gap and the permittivities, and pydefect 0.10.1 for the correction", "known_error": "Only two deep acceptors' levels were checked, which were 0.06 and 0.13 eV deeper than measured; it binds localised holes less deeply than our study in r²SCAN, by up to 2 eV in the widest gaps."}, "notes": ["Charges from +1 to −1 were calculated, in a supercell of 96 atoms whose images lie 12.6 Å apart. There, at one mean-value k-point, away from Γ, VASP relaxed twelve defect structures with PBEsol, and then, with r²SCAN+rVV10, the best at each charge that the defect held. A relaxation stops, often at its first step in the second functional, once it is predicted to gain under 4 meV more in the first or 8 meV in the second, and that gain is counted. One that runs out of steps may have up to 50 meV left. The size correction (after Kumagai and Oba) uses a static permittivity of 9.0 to 13.5 by axis. Of three sites it is on the one that is lowest at a charge of −1, by 0.52 and 0.54 eV in PBEsol. Its other charges were started only there, and on another site its levels may differ. Of the eight sites that As has, only three were calculated.", "Only the nearest neighbours are listed, so longer bonds may be left out."], "caution": "Some of these results are doubtful; see the notes after them.", "structure": {"cell": {"a": 8.983, "b": 12.05, "c": 15.443, "alpha": 96.96, "beta": 106.77, "gamma": 108}, "sites": [["K", "2i", 0.0122, 0.2611, 0.317], ["K", "2i", 0.0182, 0.101, 0.6941], ["K", "2i", 0.0698, 0.3923, 0.5897], ["K", "2i", 0.1531, 0.5812, 0.9757], ["K", "2i", 0.1701, 0.0747, 0.1562], ["K", "2i", 0.2157, 0.5809, 0.257], ["K", "2i", 0.3061, 0.8743, 0.9796], ["K", "2i", 0.3323, 0.7443, 0.6179], ["K", "2i", 0.3847, 0.3994, 0.8519], ["K", "2i", 0.3994, 0.8793, 0.4155], ["K", "2i", 0.4198, 0.0698, 0.7543], ["K", "2i", 0.4643, 0.4178, 0.3086], ["Al", "2i", 0.0867, 0.2318, 0.9468], ["Al", "2i", 0.1683, 0.1109, 0.5098], ["Al", "2i", 0.4173, 0.3559, 0.5088], ["Al", "2i", 0.4287, 0.2815, 0.0771], ["As", "2i", 0.1337, 0.9061, 0.54], ["As", "2i", 0.172, 0.7942, 0.1586], ["As", "2i", 0.2269, 0.373, 0.0948], ["As", "2i", 0.2775, 0.1284, 0.9315], ["As", "2i", 0.2852, 0.5112, 0.4614], ["As", "2i", 0.3023, 0.6635, 0.8147], ["As", "2i", 0.3071, 0.1582, 0.3916], ["As", "2i", 0.3661, 0.2797, 0.646]], "relaxed_in": "r²SCAN+rVV10", "starting_structure": "a measured one from the Crystallography Open Database"}, "values": {"host_band_gap_eV": 1.16, "stable_charges": [0, -1], "further_charges_may_be_stable": true, "transition_levels": [{"charges": "0/-1", "above_valence_band_eV": 0.72, "below_conduction_band_eV": 0.44}]}, "ground_state": {"method": "r²SCAN+rVV10", "program": "our DFT code", "energy_above_hull_meV_per_atom": 0, "magnetic_order": "none"}, "notes_on_the_results": {"notes": ["VASP then ran HSE06 on three of the defect's structures and on the perfect cell, with the atoms held. Those are the states that were stable in r²SCAN or might become so, and the hybrid hasn't tested any other charge. The valence-band top is the perfect cell's highest level, moved by r²SCAN's step from its k-point to the true top, and the gap of 1.2 eV is HSE06's by our DFT code.", "As the Fermi level rises through the gap, the defect's charge goes from 0 to −1. (0/−1) lies 0.72 eV above the valence-band top and 0.44 eV below the conduction-band bottom. No positive state was found to be stable in the gap (but no starting structure put a second hole into the first one's distortion).", "Counting from the valence-band top, the study from r²SCAN+rVV10's energies, in the same gap, has (0/−1) at 0.75 eV. That study's energy at a charge of 0 isn't plain r²SCAN's, whose self-interaction tends to spread a carrier. The trapped hole's energy is taken from its orbital, as calculated in the same structure without that carrier.", "At a charge of −1, it has 1 Al at 2.40 Å and 4 K at 3.30 to 3.39 Å, where As had 1 Al at 2.34 Å and 4 K at 3.26 to 3.41 Å. At a charge of 0, with one unpaired electron and 61% of the atoms' spin on one Ge, it has 1 Al at 2.41 Å and 4 K at 3.34 to 3.43 Å, where As had 1 Al at 2.34 Å and 4 K at 3.26 to 3.41 Å.", "With self-interaction taken out, the study in r²SCAN traps a hole 0.75 eV from the valence-band top, at a charge of 0. Methods can differ by half an eV or more on such a carrier, even on one structure.", "Another form of this crystal is 3 meV per atom lower, so this one may be unstable to a distortion that this supercell can't hold.", "The remaining notes are on the crystal's structure and ground state.", "At its size, the gap in r²SCAN+rVV10 is typically 20 to 40% too narrow, by our tests, and can be under half the real one."]}, "run_times": {"this_property": ["Our DFT code, r²SCAN single point, 2 runs (48 atoms): 19 s (8 k-points) and 29 s (30 k-points) on 16 vCPUs.", "Our DFT code, r²SCAN single point with band energies, 3 runs (48 atoms, 18 k-points): from 20 s (bands at 7 k-points) to 2.4 min (bands at 94 k-points) on 16 vCPUs, summing to 3.6 min.", "Our DFT code, HSE06 single point (48 atoms, 4 k-points): 14 min on 32 vCPUs (Intel Xeon).", "Our DFT code, r²SCAN DFPT Γ-point phonons, permittivity and Born charges with their ground state (48 atoms, 18 k-points, further k-points of its own for the field's response): 93 min on 16 vCPUs (Intel Xeon).", "pydefect, finite-size charge corrections, 18 runs: 2 to 6 s each on 4 vCPUs (AMD EPYC), summing to 51 s.", "Its runs, timed or not, include those on the perfect crystal, and the semilocal search for the defect's structures."]}}